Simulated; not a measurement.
{"formula": "Y2PtAu3Al4", "space_group": "P-4m2", "property": "optical response and colour of a metal", "method": {"name": "r²SCAN", "program": "dft", "known_error": "In our tests on 21 metals, its reflectance near 633 nm missed the measured one by 4 percentage points in the median, but by 19 to 28 in copper, TiN and AuAl₂, and in an earlier test by 38 in VN."}, "notes": ["The spectrum is that of independent particles, without local fields or spin–orbit coupling. The free electrons' damping isn't calculated, but taken as 0.1 eV. The transitions between bands are smeared by 0.1 eV, and their lifetimes, which would smooth peaks and dips, are left out.", "A reflectance is a flat surface's at normal incidence, and the colour is that of its mirror reflection in daylight. They and ε are means over polarisations. The film is free-standing and has that mean ε, and the sunlight is AM1.5G. The sphere is far smaller than the wavelength, and a value for a range is a mean over photon energy.", "r²SCAN puts the filled d bands of Au too high, so any transitions from them begin too low, in a true metal by some tenths of an eV.", "The lowest plasmon is taken as the first energy at which ε₁ rises through zero with an ε₂ under 2, or under 5 if that zero is sharp. The strongest peak of energy loss can lie far higher. Over 8 eV ε₁ often grazes zero, so the plasmon can be many eV wide, and another zero could have counted. Its energy hasn't been tested against measurement."], "structure": {"cell": {"a": 4.283, "c": 10.442}, "sites": [["Y", "2g", 0, 0.5, 0.2465], ["Pt", "1a", 0, 0, 0], ["Au", "1b", 0.5, 0.5, 0], ["Au", "2g", 0, 0.5, 0.6366], ["Al", "1c", 0.5, 0.5, 0.5], ["Al", "1d", 0, 0, 0.5], ["Al", "2g", 0, 0.5, 0.8731]], "relaxed_in": "r²SCAN", "starting_structure": "a calculated one from the Alexandria database"}, "values": {"unscreened_plasma_energy_of_free_electrons_eV": 5.21, "least_unscreened_plasma_energy_over_polarisations_eV": 3.95, "polarisation_of_plasmon_and_onset": "across c", "lowest_plasmon_eV": 12.54, "interband_onset_eV": null, "reflectance_percent": {"450 nm": 43, "550 nm": 52, "633 nm": 59, "650 nm": 60}, "permittivity_at_633_nm": {"ε1": -6.3, "ε2": 12}, "interband_ε2": {"0.5 eV": 64, "0.75 eV": 38, "1 eV": 30, "1.25 eV": 22, "1.5 eV": 17, "2 eV": 12, "3 eV": 8.3, "5 eV": 7.3}, "plasmonic_quality_−ε1/ε2_at_633_nm": 0.53, "colour_CIELAB": {"L*": 78, "a*": 5, "b*": 10, "C*": 11}, "sunlight_absorbed_by_an_opaque_piece_percent": 36, "daylight_through_a_10_nm_film_percent": 40, "width_of_hyperbolic_range_eV": 0.0, "absorption_of_a_small_sphere_in_water_um2_per_um3": {"400 to 700 nm": 25, "700 to 1350 nm": 5.4}, "mean_interband_ε2_from_800_to_2500_nm": 32}, "ground_state": {"method": "r²SCAN", "program": "dft", "energy_above_hull_meV_per_atom": 31, "magnetic_order": "none"}, "notes_on_the_results": {"notes": ["The free electrons' plasma energy is 5.21 eV (5.7 across c and 3.9 along c). The plasmon is given for light polarised across c, where the crystal conducts best. That polarisation's ε₁ first rises through zero at 2.91 eV, but with an ε₂ of 8.3 that is too damped to count as a plasmon. The lowest zero that is sharp, or has little loss, is the plasmon at 12.54 eV.", "Up to 8 eV, the mean ε₂ of the transitions between bands has a local peak of 12 at 4.1 eV. For light polarised across c, the ε₂ of the transitions between bands is already over 1 at 0.3 eV, the lowest energy that is looked at, so no onset is given. A clear window, in which it stays under 1 just above the plasmon, is looked for only where the plasmon lies under 5 eV.", "At 633 nm, by axis, ε is −4.5 + 13i across c and −9.9 + 10i along c. Depending on the polarisation, it reflects 55% across c and 68% along c, a contrast of 13 points.", "Between 0.5 and 5 eV, a small sphere of it in water absorbs with its most prominent peak at 2.31 eV, where its cross-section for each volume is 29 μm² per μm³ and ε is −3.1 + 6.4i for the polarisation that absorbs most. By 5 eV that cross-section has risen further, to 71. The sphere's plasmon needs ε₁ near −3.5 and a small ε₂.", "From 2.49 eV to 2.90 eV, ε₁ is negative for one polarisation and positive for another, and that is the widest of several such stretches. But to count as hyperbolic it has to be larger in size than ε₂ in both, and no such range is 0.05 eV wide. Within that stretch it comes nearest at 2.56 eV, where ε is −2.8 + 12i across c and 0.52 + 8.3i along c."]}, "run_times": {"this_property": ["r²SCAN single point with independent-particle optics (10 atoms, 294 k-points, 147-point k-mesh for the optics, 129 bands, k·p interpolation between the k-points): 72 s on 4 vCPUs (AMD EPYC)."]}}